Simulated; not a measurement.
{"material": "amorphous SiO₂/largely crystalline HfO₂ with an oxide layer of 75% Al and 25% Y", "family": "dipole layers between amorphous silica and largely crystalline hafnia", "design": {"dopant": "Al", "codopant": "Y", "share": 25}, "added_cations_1e14_per_cm2": {"Al": 5.44, "Y": 1.81}, "method": "Learned potentials made this structure. NEP89 quenched the two films, and PET-MAD relaxed them, and then, with every mass set to 25 u, melted the middle of the stack at 5000 K, held it at 3200 K for 4.5 ps, cooled it to 1400 K in 9 ps and then to 100 K, and relaxed it. r²SCAN at 500 eV (PAW, Γ point, dipole correction) then relaxed it for up to 12 steps, towards 0.12 eV/Å. Atoms tagged 0 stayed where the potentials put them, and those tagged 2 moved as one body. The undoped stacks' and crystalline oxides' values were calculated beforehand in the DFT code, with the same PAW files. A threshold shift is the vacuum step of a blank, which is the same stack with a layer of HfO₂, less this stack's.", "check_against_measurements": "This method missed its check: for six elements, differences between mean shifts were 0.32 V off, where 0.25 was allowed and predicting no change gives 0.44. That supports a large change's direction, and not its size. The other quantities are unchecked. Measured with Al alone, in other stacks: +40 mV for each 10¹⁴/cm² (Suarez-Segovia et al., IEEE Electron Device Letters), and +0.12 V for 0.56 nm of its oxide (Zheng et al., IEEE Transactions on Electron Devices, 2022). Measured with Y alone, in other stacks: −0.14 V for 0.1 nm of its oxide, and −0.22 V for 0.7 nm (Zheng et al., IEEE Transactions on Electron Devices, 2022).", "limits": "There is no silicon channel, gate metal or fixed charge, and the layer was put at the interface by hand. The potentials have no explicit long-range electrostatics. PET-MAD's energies favour large dipoles more than r²SCAN's do, so it probably exaggerates differences between layers. The slab's free faces can set its gap. The melt's height is fixed by an assumed volume for each oxide, which the added thickness mostly repeats.", "note": "This is one small glass. Its step scatters from glass to glass by 0.6 to 1.2 V, depending on the layer, so only the mean of many is a prediction. A state's shares are as the DFT code divides it among the atoms, and another division would give other shares.", "zero_of_the_shifts": "The blank only adds HfO₂ to HfO₂, which should shift nothing, yet its vacuum step lies 0.26 ± 0.05 V from that of the stack with no layer, for an unknown cause. So the zero of these shifts is unsure by about that much, and those from the blank were mostly more negative than the measured ones. This layer's mean shift is negative from the blank and positive from the stack with no layer, so the calculation doesn't show which way it moves a threshold.", "threshold_shift_of_all_cells_V": {"mean": -0.074, "standard_error": 0.081, "cells": 128, "mean_from_the_stack_with_no_layer": 0.19}, "r2SCAN": {"vacuum_step_hafnia_less_silica_eV": -1.774, "slab_gap_eV": 4.269, "highest_filled_state_shares": {"O": 0.94, "Si": 0.03, "Hf": 0.0, "Y": 0.02, "Al": 0.0}, "lowest_empty_state_shares": {"O": 0.39, "Si": 0.0, "Hf": 0.6, "Y": 0.0, "Al": 0.0}, "threshold_shift_V": 0.858, "largest_force_left_eV_per_angstrom": 0.137, "dopants": {"Al": {"effective_coordination_number": 4.05, "oxygen_bond_angstrom": 1.774, "share_of_its_oxygens_on_Si": 0.23, "share_of_its_oxygens_on_Hf": 0.82}, "Y": {"effective_coordination_number": 4.6, "oxygen_bond_angstrom": 2.233, "share_of_its_oxygens_on_Si": 0.67, "share_of_its_oxygens_on_Hf": 0.44}}, "Si_O_Si_bridges": 42, "oxygens_on_one_Si": 12, "O_O_bonds": 0}, "structure_from_the_learned_potentials": {"cell_angstrom": [10.5, 10.5, 29.0], "elements": "O O O O O O O O O O Si O O Si O Si O Si Si Si O O Si O Si Si O O O O O O O O O Si Si Si Si O O O O Si Si Si Si O O O O O O Si O Si Si Si O Si Si O O O Si O O O O O O O O O Hf O O Hf O O O O Hf Hf O Hf Hf O O O O O O O Hf Hf Hf O O O Hf O O O O Hf O O O O O Hf Hf O O O O Hf O O O Hf Hf O O Hf Hf O O O Hf O Hf O O Hf Hf O Hf O Hf O O O O Y O O O Al Al O Y O O Al O O Al O O Al Al O", "tags": "11111101011001100110110011000111111010000000110010101101010001010100000021221212222211112112111112211221111222121222221121212211222221111121221111111111111111111111", "positions_angstrom": [[0.009, 6.041, 16.275], [4.88, 6.316, 13.508], [9.226, 9.876, 10.793], [1.096, 0.606, 10.365], [9.947, 5.123, 11.164], [10.095, 3.496, 15.942], [4.453, 9.65, 6.936], [9.906, 8.55, 12.87], [8.537, 1.467, 6.488], [8.615, 7.259, 10.762], [4.327, 5.411, 12.324], [7.376, 3.233, 5.175], [0.946, 4.693, 7.177], [3.678, 3.054, 12.492], [5.871, 0.184, 10.807], [6.876, 3.673, 9.098], [5.668, 2.308, 6.7], [7.663, 0.522, 15.019], [1.485, 2.192, 10.565], [7.638, 4.477, 6.216], [7.52, 4.788, 10.108], [6.967, 2.136, 9.607], [7.037, 1.801, 5.96], [3.736, 7.984, 8.995], [9.979, 3.981, 12.301], [10.333, 10.283, 9.718], [4.227, 7.091, 6.589], [0.634, 2.072, 6.768], [2.06, 8.692, 7.07], [8.528, 3.386, 12.579], [4.245, 6.076, 10.846], [5.779, 8.13, 10.595], [8.726, 7.732, 14.944], [0.506, 2.864, 11.679], [8.337, 5.153, 15.311], [10.15, 5.696, 7.2], [8.785, 8.597, 11.696], [1.544, 3.213, 7.506], [5.978, 0.838, 9.347], [6.539, 0.26, 5.583], [0.088, 8.867, 8.902], [5.784, 6.479, 8.565], [7.687, 3.846, 7.714], [4.573, 2.698, 7.826], [5.882, 9.301, 11.705], [4.877, 7.121, 9.771], [0.469, 8.68, 7.32], [9.09, 5.178, 6.075], [7.356, 8.985, 12.334], [5.279, 3.87, 8.74], [6.616, 0.609, 13.774], [10.352, 9.984, 6.544], [2.969, 2.265, 11.272], [9.804, 8.814, 14.489], [9.738, 0.863, 8.675], [10.005, 4.987, 15.184], [5.798, 6.813, 6.958], [8.863, 5.762, 10.174], [4.536, 1.378, 8.782], [9.944, 0.983, 7.074], [3.575, 8.362, 7.406], [4.723, 9.358, 12.784], [6.461, 5.6, 6.129], [8.204, 2.053, 15.011], [6.073, 9.755, 6.799], [0.746, 8.838, 15.189], [9.519, 5.755, 8.694], [6.605, 8.215, 6.647], [3.15, 3.108, 7.165], [6.627, 10.364, 8.215], [1.504, 2.949, 9.094], [10.481, 7.232, 6.803], [4.67, 1.222, 22.008], [0.653, 1.582, 18.066], [1.168, 7.943, 23.398], [1.165, 9.197, 21.814], [2.969, 4.53, 12.726], [6.416, 5.359, 22.297], [6.618, 0.274, 16.268], [1.17, 6.472, 22.01], [6.416, 3.984, 23.767], [8.164, 9.199, 21.815], [9.917, 5.36, 22.297], [4.669, 2.692, 23.399], [6.107, 6.689, 16.236], [1.03, 3.346, 19.87], [7.908, 3.413, 16.386], [8.202, 2.195, 18.016], [8.167, 6.475, 22.007], [8.23, 7.178, 17.768], [4.767, 2.097, 17.89], [1.17, 3.946, 21.818], [6.383, 10.271, 20.141], [8.312, 10.291, 18.364], [4.261, 3.715, 16.357], [1.272, 8.829, 19.686], [2.942, 0.846, 17.997], [2.919, 1.544, 23.825], [2.917, 3.985, 23.776], [9.842, 5.028, 20.114], [8.055, 3.63, 19.739], [9.912, 1.546, 23.825], [2.919, 6.796, 23.825], [6.407, 5.054, 20.146], [6.388, 2.432, 19.832], [6.291, 6.261, 18.393], [5.14, 3.904, 12.09], [6.417, 9.236, 23.773], [8.168, 1.227, 21.999], [4.667, 6.474, 22.006], [2.922, 7.803, 20.341], [9.915, 0.109, 22.298], [4.616, 3.474, 19.685], [6.416, 6.793, 23.824], [9.917, 6.795, 23.823], [4.673, 9.198, 21.812], [4.664, 3.947, 21.816], [2.917, 0.11, 22.297], [2.885, 10.329, 20.07], [9.731, 2.416, 20.041], [1.166, 1.222, 22.014], [4.632, 8.881, 19.748], [4.669, 7.943, 23.397], [9.927, 7.761, 19.669], [2.918, 9.236, 23.766], [8.167, 2.693, 23.394], [6.396, 0.81, 18.343], [10.092, 10.285, 20.113], [8.167, 3.951, 21.812], [6.422, 1.542, 23.822], [8.166, 7.944, 23.398], [9.916, 3.987, 23.769], [6.42, 0.107, 22.297], [2.55, 2.719, 16.666], [2.822, 2.447, 19.568], [10.129, 6.14, 18.323], [8.254, 8.846, 19.708], [6.095, 3.479, 15.526], [1.167, 2.695, 23.402], [1.442, 6.94, 18.507], [2.918, 5.357, 22.302], [9.912, 9.237, 23.77], [6.515, 7.795, 19.718], [4.442, 7.162, 18.497], [7.93, 4.743, 18.032], [4.618, 10.408, 14.61], [0.791, 4.305, 18.172], [2.944, 0.257, 16.023], [2.969, 4.98, 20.116], [9.601, 1.027, 18.848], [4.527, 6.776, 15.212], [3.695, 8.317, 15.467], [6.684, 2.757, 13.333], [4.907, 4.634, 18.068], [3.616, 5.395, 15.777], [0.889, 2.991, 16.986], [4.178, 2.145, 13.727], [0.023, 4.758, 13.682], [7.856, 6.804, 16.011], [9.026, 10.21, 14.851], [1.839, 9.477, 17.853], [2.978, 6.462, 19.173], [2.207, 9.118, 16.088], [4.696, 10.111, 18.173]]}, "structure_after_r2SCAN": {"cell_angstrom": [10.5, 10.5, 29.0], "elements": "O O O O O O O O O O Si O O Si O Si O Si Si Si O O Si O Si Si O O O O O O O O O Si Si Si Si O O O O Si Si Si Si O O O O O O Si O Si Si Si O Si Si O O O Si O O O O O O O O O Hf O O Hf O O O O Hf Hf O Hf Hf O O O O O O O Hf Hf Hf O O O Hf O O O O Hf O O O O O Hf Hf O O O O Hf O O O Hf Hf O O Hf Hf O O O Hf O Hf O O Hf Hf O Hf O Hf O O O O Y O O O Al Al O Y O O Al O O Al O O Al Al O", "tags": "11111101011001100110110011000111111010000000110010101101010001010100000021221212222211112112111112211221111222121222221121212211222221111121221111111111111111111111", "positions_angstrom": [[-0.042, 5.515, 16.142], [5.045, 6.033, 13.431], [9.221, 9.867, 10.796], [1.145, 0.516, 10.293], [9.865, 5.076, 11.161], [10.094, 2.944, 15.646], [4.453, 9.65, 6.936], [9.897, 8.209, 12.664], [8.537, 1.467, 6.488], [8.532, 7.242, 10.58], [4.399, 5.278, 12.196], [7.376, 3.233, 5.175], [0.946, 4.693, 7.177], [3.565, 3.034, 12.472], [5.888, 0.237, 10.857], [6.876, 3.673, 9.098], [5.668, 2.308, 6.7], [7.59, 0.023, 14.743], [1.466, 2.106, 10.501], [7.638, 4.477, 6.216], [7.482, 4.778, 10.111], [6.97, 2.134, 9.612], [7.037, 1.801, 5.96], [3.736, 7.984, 8.995], [9.891, 3.821, 12.168], [10.323, 10.264, 9.704], [4.227, 7.091, 6.589], [0.634, 2.072, 6.768], [2.06, 8.692, 7.07], [8.449, 3.209, 12.452], [4.368, 6.062, 10.799], [5.839, 8.227, 10.428], [8.648, 7.166, 14.656], [0.385, 2.716, 11.527], [8.318, 4.618, 15.142], [10.15, 5.696, 7.2], [8.757, 8.505, 11.561], [1.544, 3.213, 7.506], [5.978, 0.838, 9.347], [6.539, 0.26, 5.583], [0.088, 8.867, 8.902], [5.784, 6.479, 8.565], [7.687, 3.846, 7.714], [4.573, 2.698, 7.826], [5.886, 9.274, 11.654], [4.908, 7.154, 9.74], [0.469, 8.68, 7.32], [9.09, 5.178, 6.075], [7.354, 8.871, 12.266], [5.279, 3.87, 8.74], [6.425, 0.236, 13.615], [10.352, 9.984, 6.544], [2.898, 2.171, 11.294], [9.724, 8.286, 14.282], [9.738, 0.863, 8.675], [9.982, 4.49, 15.03], [5.798, 6.813, 6.958], [8.827, 5.727, 10.136], [4.536, 1.378, 8.782], [9.944, 0.983, 7.074], [3.575, 8.362, 7.406], [4.646, 9.092, 12.631], [6.461, 5.6, 6.129], [8.221, 1.509, 14.698], [6.073, 9.755, 6.799], [0.648, 8.246, 14.994], [9.519, 5.755, 8.694], [6.605, 8.215, 6.647], [3.15, 3.108, 7.165], [6.627, 10.364, 8.215], [1.504, 2.949, 9.094], [10.481, 7.232, 6.803], [4.628, 0.403, 21.707], [0.578, 0.883, 17.756], [1.125, 7.124, 23.097], [1.123, 8.378, 21.514], [2.949, 4.552, 12.541], [6.374, 4.539, 21.996], [6.585, -0.353, 15.996], [1.128, 5.652, 21.709], [6.374, 3.164, 23.467], [8.121, 8.38, 21.514], [9.875, 4.541, 21.997], [4.627, 1.872, 23.098], [6.096, 6.113, 16.057], [0.952, 2.557, 19.57], [7.916, 2.819, 16.123], [8.146, 1.515, 17.705], [8.124, 5.655, 21.707], [8.181, 6.574, 17.568], [4.704, 1.356, 17.566], [1.128, 3.126, 21.517], [6.338, 9.495, 19.833], [8.252, 9.585, 18.069], [4.175, 2.979, 15.866], [1.215, 8.056, 19.411], [2.895, 0.151, 17.754], [2.877, 0.725, 23.524], [2.874, 3.166, 23.475], [9.809, 4.22, 19.878], [8.015, 2.869, 19.452], [9.87, 0.726, 23.524], [2.877, 5.976, 23.525], [6.358, 4.263, 19.854], [6.335, 1.671, 19.523], [6.227, 5.514, 18.135], [5.085, 3.701, 11.996], [6.374, 8.416, 23.472], [8.125, 0.408, 21.698], [4.625, 5.654, 21.705], [2.892, 7.05, 20.065], [9.872, -0.71, 21.998], [4.573, 2.749, 19.317], [6.374, 5.973, 23.524], [9.875, 5.976, 23.523], [4.631, 8.379, 21.512], [4.622, 3.127, 21.516], [2.874, -0.71, 21.997], [2.858, 9.568, 19.784], [9.659, 1.618, 19.763], [1.124, 0.402, 21.714], [4.58, 8.123, 19.44], [4.626, 7.124, 23.096], [9.86, 6.989, 19.488], [2.875, 8.417, 23.466], [8.125, 1.874, 23.093], [6.343, 0.105, 18.079], [10.052, 9.512, 19.789], [8.125, 3.132, 21.511], [6.38, 0.723, 23.521], [8.124, 7.124, 23.098], [9.873, 3.167, 23.468], [6.377, -0.713, 21.996], [2.496, 2.058, 16.46], [2.767, 1.694, 19.281], [10.031, 5.414, 18.143], [8.182, 8.078, 19.367], [6.142, 2.915, 15.273], [1.125, 1.876, 23.101], [1.372, 6.204, 18.3], [2.876, 4.538, 22.001], [9.87, 8.417, 23.469], [6.436, 7.023, 19.476], [4.377, 6.398, 18.204], [8.016, 4.104, 17.815], [4.67, 9.584, 14.673], [0.7, 3.583, 17.916], [2.866, -0.396, 15.751], [2.956, 4.218, 19.804], [9.555, 0.272, 18.543], [4.52, 6.157, 15.118], [3.624, 7.652, 15.342], [6.65, 2.348, 13.045], [4.954, 3.872, 17.712], [3.604, 4.746, 15.526], [0.831, 2.314, 16.694], [3.936, 2.254, 13.829], [0.047, 4.45, 13.545], [7.837, 6.259, 15.798], [8.922, 9.657, 14.657], [1.777, 8.779, 17.599], [2.919, 5.714, 18.903], [2.112, 8.469, 15.858], [4.663, 9.368, 17.849]]}, "run_times": ["melt and quench of 2 cells with the learned potential PET-MAD, 64 runs (164 atoms): 2,008 to 5,995 s each on 4 vCPUs (AMD EPYC, Intel Xeon).", "r²SCAN relaxation, 128 runs (164 atoms): 88 to 833 s each on 16 vCPUs (AMD EPYC, Intel Xeon).", "HSE06 single point, 4 runs (164 atoms): 411 to 614 s each on 16 vCPUs (AMD EPYC)."]}